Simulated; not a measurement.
{"step": "CH3NC(CH3)NC* + O* → CH2NC(CH3)NC* + OH*", "face": "Ru(0001)", "about": "Part of a network of reactions for the thermal atomic layer deposition of Ru on itself. The slab was cut from the crystal at rev-vdW-DF2's lattice (a = 2.711, c = 4.276 Å), and is 6.4 Å thick, with its lowest 50% of atoms held. In rev-vdW-DF2's tests of this slab with Cl, CO and an adatom, a finer k-mesh than the energies' moved an energy of adsorption by up to 0.01 eV (0.5%), a wider cell (where the site was the same) by 0.01 eV (0.6%), and more held layers by 0.07 eV (3.3%), where the percentages are of those energies' mean size.", "method": "Plane-wave PAW DFT in our DFT code. rev-vdW-DF2 made the structures and vibrations, from starts that learned potentials proposed, and r²SCAN+rVV10, optB88-vdW and RPBE are single points on those structures. optB88-vdW is close kin to rev-vdW-DF2, so their agreement shows little, and RPBE has no dispersion, so it binds large fragments too weakly. A star marks what is adsorbed. Each fragment is alone in its cell on a clean face, where a film that grows is crowded and rough. Energies are electronic, with no zero-point energy unless they say so. The slab is Ru64, with its lowest 32 atoms held, in a cell of 1.02 nm² by 25 Å, with a dipole correction. Its k-mesh is 2×2 shifted for structures and 3×3 shifted for energies, which are extrapolated from a Gaussian smearing of 0.2 eV. Each energy had a search for lower electronic states. rev-vdW-DF2's also tested for a magnet, and the other methods have spin only where it found one. Wavenumbers are with the slab held still, so by the reduced mass the stretch of a bond to one of its atoms is too low, by up to about half where that atom is much the lighter. Reactants and products are each at their lowest found, and apart, from runs that aren't among those timed here. Atoms count as bonded within 1.22 times the sum of their covalent radii plus 0.1 Å, and hollows of different stacking aren't told apart.", "search": "The learned potential PET-MAD began 18 scans and 40 guesses with the bonds half made, and refined the lowest, which it also tried at 24 other places. Another learned potential climbed from 32 copies of the lowest tops. DFT tried 4 of the lowest paths, and a lower one may exist. Moves between sites and conformers are taken to be faster than the step. One calculator jumped between all these structures, which is the likely cause of any warning on its trajectory's energy.", "known_errors": ["Against 15 barriers of small molecules on Ru, Rh, Ir and NiAl, derived from measurements (three are those of functionals that match molecular beams, one of them RPBE), the mean absolute error was 0.41 eV (46% of the mean size) in rev-vdW-DF2, 0.50 (55%) in r²SCAN+rVV10, 0.35 (39%) in optB88-vdW and 0.16 (18%) in RPBE. On average rev-vdW-DF2 put the 7 from the gas 0.56 eV (77%) too low, the 5 splittings on the surface 0.29 eV (31%) too low and the 3 recombinations 0.28 eV (22%) too high. In rev-vdW-DF2, 29 differences between them of over 0.2 eV (0.87 on average) were 58% off, and 86% had the right sign. So rev-vdW-DF2 missed our pass mark (0.2 eV and 25%, with differences under 50% off and 85% right in sign). RPBE met it. Trends between faces are barely tested. No measured case had a halogen, a precursor or a large ligand, or was on Mo or a silicide.", "A random 162 steps were searched again on PET-MAD alone, about three times as hard and from another seed. In rev-vdW-DF2 its top was over 0.1 eV lower (about 14% of a typical barrier) in 24, and that much higher in 11. Only 10 of the lower ones were converged saddles that lead to the products, and those were at most 0.5 eV lower.", "As a test of the program alone, VASP made r²SCAN+rVV10 single points on the same structures for 1099 steps of smaller fragments without spin. Its barriers differed from our DFT code's by a mean 0.004 eV (0.6% of their mean size), and by at most 0.03."], "outcome": "The top is a saddle that was converged on DFT's forces, with a negative curvature along its mode. DFT relaxations from its two sides gave the structures before and after it. Those could stop at 0.05 eV/Å, so either may be a shelf and no true minimum.", "top_above_the_reactants_eV": {"rev-vdW-DF2": 1.34, "r²SCAN+rVV10": 1.42, "optB88-vdW": 1.43, "RPBE": 1.47, "range": "0.13 eV, 9% of their mean size (0.09 eV without RPBE)"}, "reaction_energy_eV": {"rev-vdW-DF2": 0.37, "r²SCAN+rVV10": 0.44, "optB88-vdW": 0.44, "RPBE": 0.48, "range": "0.11 eV, 25% of their mean size (0.07 eV without RPBE)", "signs": "agree"}, "rates": {"about": "By transition-state theory, at kT/h over the highest in free energy of the top and the two sides, with no tunnelling, diffusion or count of equivalent paths. Where two fragments meet, a constant is per site, and is to be multiplied by both coverages. The adsorbate's atoms vibrate harmonically on a rigid slab, with imaginary modes and those under 50 cm⁻¹ raised to that, which understates the entropy of what is loosely bound.", "°C": [200, 300, 400], "forward": {"rev-vdW-DF2_zero_point_change_to_the_top_eV": -0.15, "rev-vdW-DF2_prefactor_over_the_top_at_300_°C_per_s": "3.1e+12", "log10_rate_constant_per_s": {"rev-vdW-DF2": [-0.3, 2.0, 3.6], "r²SCAN+rVV10": [-1.1, 1.3, 3.0], "optB88-vdW": [-1.2, 1.2, 2.9], "RPBE": [-1.7, 0.9, 2.6], "range": [1.4, 1.1, 1.0], "range_without_RPBE": [0.9, 0.8, 0.7]}}, "backward": {"rev-vdW-DF2_zero_point_change_to_the_top_eV": -0.1, "rev-vdW-DF2_prefactor_over_the_top_at_300_°C_per_s": "2.2e+12", "log10_rate_constant_per_s": {"rev-vdW-DF2": [3.1, 4.7, 5.8], "r²SCAN+rVV10": [2.9, 4.6, 5.7], "optB88-vdW": [2.8, 4.4, 5.6], "RPBE": [2.9, 4.5, 5.7], "range": [0.3, 0.3, 0.2], "range_without_RPBE": [0.3, 0.3, 0.2]}}}, "in_rev-vdW-DF2": {"apart": {"CH3NC(CH3)NC*": "C to 3 Ru; N to 1 Ru", "O*": "O to 3 Ru", "CH2NC(CH3)NC*": "C to 3 Ru; N to 1 Ru; C to 1 Ru", "OH*": "O to 3 Ru"}, "along_the_path": {"before": {"eV_against_the_top_on_the_structures_mesh": -1.27, "parting_C9–H10_Å": 1.1, "forming_H10–O13_Å": 2.82, "bonded": "C to 3 Ru; N to 1 Ru; O to 3 Ru"}, "top": {"eV_against_the_top_on_the_structures_mesh": 0.0, "parting_C9–H10_Å": 1.46, "forming_H10–O13_Å": 1.24, "bonded": "C to 3 Ru; N to 1 Ru; C to 1 Ru; H to 1 Ru; O to 3 Ru"}, "after": {"eV_against_the_top_on_the_structures_mesh": -0.95, "parting_C9–H10_Å": 3.76, "forming_H10–O13_Å": 0.97, "bonded": "C to 3 Ru; N to 1 Ru; C to 1 Ru; O to 3 Ru"}}, "at_the_top": {"bonds_to_the_slab_Å": {"C1–Ru(s)": [2.0, 2.04, 2.11], "N8–Ru(s)": [2.04], "C9–Ru(s)": [2.35], "H10–Ru(s)": [1.9], "O13–Ru(s)": [2.04, 2.04, 2.25]}, "own_bonds_Å": {"C1–N2": 1.33, "N2–C3": 1.33, "C3–C4": 1.5, "C3–N8": 1.35, "N8–C9": 1.43, "H10–O13": 1.24}, "bader_charge_e": -1.42, "bader_charges_e": {"C1": 0.06, "N2": -1.13, "C3": 0.99, "C4": 0.03, "N8": -1.07, "C9": 0.09, "O13": -0.95}, "work_function_eV": {"clean": 5.3, "with_it": 4.49}, "d_band_centre_of_the_bonded_atoms_when_clean_eV": -1.46, "largest_move_of_a_slab_atom_Å": 0.17, "wavenumbers_cm-1": "1382i 59 131 156 164 212 255 285 302 316 343 400 424 458 507 560 577 640 684 845 975 1001 1011 1082 1135 1148 1268 1339 1354 1382 1411 1432 1444 1536 2865 2923 2940 2998 3064", "structure_Å": "C1 0.00 0.00 1.31; N2 0.01 -0.19 2.63; C3 -0.94 -1.03 3.04; C4 -1.03 -1.44 4.48; H5 -0.35 -0.81 5.06; H6 -2.05 -1.34 4.86; H7 -0.72 -2.49 4.61; N8 -1.79 -1.49 2.10; C9 -2.78 -2.50 2.34; H10 -2.76 -3.87 1.85; H11 -2.56 -3.08 3.26; H12 -3.80 -2.08 2.45; O13 -2.82 -5.01 1.37; Ru(s) 1.32 -0.91 0.04; Ru(s) -0.13 1.56 0.07; Ru(s) -1.52 -0.90 0.16; Ru(s) -2.86 -3.17 0.09; Ru(s) -4.27 -5.61 0.06; Ru(s) -1.39 -5.62 0.06"}}, "run_times": ["a search for a fragment's poses with the learned potential PET-MAD (76 atoms): 268 s on 16 vCPUs (AMD EPYC).", "a search for a step's saddles with the learned potential PET-MAD (77 atoms): 694 s on 16 vCPUs (AMD EPYC).", "rev-vdW-DF2 search for a saddle and its ends in our DFT code, with the learned potential PET-MAD choosing the steps, 2 runs (77 atoms): 469 to 765 s each on 16 vCPUs (AMD EPYC).", "rev-vdW-DF2 relaxation of a slab in our DFT code (64 atoms): 29 s on 16 vCPUs (AMD EPYC).", "rev-vdW-DF2 single point on a slab in our DFT code, with a search for lower electronic states, 3 runs (64 to 77 atoms): 18 to 319 s each on 16 vCPUs (AMD EPYC).", "r²SCAN+rVV10 single point on a slab in our DFT code, with a search for lower electronic states, 2 runs (64 to 77 atoms): 115 to 162 s each on 16 vCPUs (AMD EPYC).", "optB88-vdW single point on a slab in our DFT code, with a search for lower electronic states, 2 runs (64 to 77 atoms): 35 to 48 s each on 16 vCPUs (AMD EPYC).", "RPBE single point on a slab in our DFT code, with a search for lower electronic states, 2 runs (64 to 77 atoms): 31 to 46 s each on 16 vCPUs (AMD EPYC).", "searches for saddles and their ends with a learned potential, and not DFT (77 atoms): 14 s on one shared H100.", "rev-vdW-DF2 force constants of an adsorbate by finite differences in our DFT code, 3 runs (77 atoms): 320 to 650 s each on 16 vCPUs (AMD EPYC, Intel Xeon)."]}